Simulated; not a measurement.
{"formula": "Sr5Bi2OS", "space_group": "P4/mmm", "property": "electric field gradients and quadrupole couplings", "method": {"name": "r²SCAN+rVV10", "program": "dft", "known_error": "In our tests on 74 crystals, 83 quadrupole couplings of various elements lay typically 10% from the measured ones, and within 25% four times in five, though small ones can be far off."}, "notes": ["The gradients are for atoms at rest. Vzz is the tensor's principal value of largest size. A coupling is the size of eQVzz/h, for the isotope's tabulated quadrupole moment Q (Stone, IAEA, INDC(NDS)-0833, 2021, and for Bi arXiv:2503.19488). A site's number counts its element's sites in the structure's order. The gradients are calculated with harder PAW data than usual, which can change the gradients at elements other than Bi by about a tenth.", "Spin–orbit coupling is left out, which can move the gradients at and beside Bi. In our tests it moved some heavy elements' by next to nothing, and Bi's in Bi₂Se₃ by over half.", "The remaining notes are on the crystal's structure and ground state.", "Without spin–orbit coupling, the gap in r²SCAN+rVV10 of a compound of Pb, Bi or Po can be far wider than the real one, as it is in PbTe and Bi₂Te₃.", "With spin–orbit coupling a gap in r²SCAN+rVV10 is usually too narrow, so it needn't be nearer the real one than the gap without."], "structure": {"cell": {"a": 4.886, "c": 11.716}, "sites": [["Sr", "1a", 0, 0, 0], ["Sr", "2e", 0, 0.5, 0.5], ["Sr", "2h", 0.5, 0.5, 0.2458], ["Bi", "2g", 0, 0, 0.2895], ["O", "1d", 0.5, 0.5, 0.5], ["S", "1c", 0.5, 0.5, 0]], "relaxed_in": "r²SCAN+rVV10", "starting_structure": "a calculated one from the Alexandria database"}, "values": {"sites": {"Sr1": {"Vzz_1e21_V_per_m2": -5.93, "asymmetry": 0.0, "isotope": "87Sr", "quadrupole_coupling_size_MHz": 43.7, "highest_NQR_line_MHz": 7.29}, "Sr2": {"Vzz_1e21_V_per_m2": -13.6, "asymmetry": 0.31, "isotope": "87Sr", "quadrupole_coupling_size_MHz": 101, "highest_NQR_line_MHz": 16.6}, "Sr3": {"Vzz_1e21_V_per_m2": -1.97, "asymmetry": 0.0, "isotope": "87Sr", "quadrupole_coupling_size_MHz": 14.5, "highest_NQR_line_MHz": 2.42}, "Bi": {"Vzz_1e21_V_per_m2": 2.13, "asymmetry": 0.0, "Vzz_axis": "along c (towards a neighbouring Sr)", "isotope": "209Bi", "quadrupole_coupling_size_MHz": 21.7, "highest_NQR_line_MHz": 3.62}, "O": {"Vzz_1e21_V_per_m2": 4.68, "asymmetry": 0.0, "isotope": "17O", "quadrupole_coupling_size_MHz": 2.9, "highest_NQR_line_MHz": 0.869}, "S": {"Vzz_1e21_V_per_m2": -5.06, "asymmetry": 0.0, "isotope": "33S", "quadrupole_coupling_size_MHz": 8.49, "highest_NQR_line_MHz": 4.25}}}, "ground_state": {"method": "r²SCAN+rVV10", "program": "dft", "energy_above_hull_meV_per_atom": 76, "magnetic_order": "none"}, "notes_on_the_results": {"notes": ["By Löwdin's projections, Bi's p orbital along the axis of Vzz holds 1.33 electrons, and the two across it 1.33 each on average. These counts move charge from anions to cations, so they compare only between sites with like neighbours, and to about 0.03 electron. In our tests an imbalance of under 0.2 electron followed the gradient poorly."]}, "run_times": {"this_property": ["r²SCAN+rVV10 single point with electric field gradients (9 atoms, 128 k-points, 800 eV cutoff): 35 s on 4 vCPUs (AMD EPYC).", "r²SCAN+rVV10 single point (9 atoms, 128 k-points): 18 s on 4 vCPUs (AMD EPYC).", "Together these used 3.5 vCPU-minutes."]}}